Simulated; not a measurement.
{"series": "infrared bands: dissociative adsorption, as the reaction changes (crystal: Si; face: (001)-2×1; cover of the other sites: none; at neighbouring atoms of two dimers in one row (bare Si and bare Ge))", "what_changes": "the reaction", "about": "These values are gathered from the members' own records, and the series may have further members that aren't given here. A pair of members is compared in the methods that have both. The methods disagree on it if two put it in opposite orders, each by more than any stated margin, and it's otherwise too close to tell if one is within that margin. Signs are counted likewise. A percentage is null where the mean size is within the margin. Agreement between methods doesn't show that they're right.", "quantities": [{"quantity": "the harmonic wavenumber of the mean M–H stretch of MH₂, after the step, in cm⁻¹", "methods_and_checks": ["Plane-wave PAW DFT on slabs in VASP 6.6.1, with each method's force constants at its own minimum, for the atoms around the named group alone. In the quantity's name, M stands for an added group's central atom, A for one of the face's own atoms other than C, N, O or a chalcogen, and Hal for a halogen. A mean is over r²SCAN+rVV10's modes of that motion, by our code's assignment, whatever their phase or intensity, so neither it nor a highest mode need be where a member's band peaks. The other methods' modes are matched to those. Anharmonicity, which these values lack, lowers a stretch of H by about 4%, or more if it's hydrogen-bonded. Against 31 measured bands of groups on semiconductors, r²SCAN+rVV10's wavenumbers (with anharmonicity for stretches of H, and otherwise harmonic) are a median 0.6% off, or 12 cm⁻¹, with 12 too high. 30 are within 6%, and the worst is 7% off. Of 23 differences of 20 cm⁻¹ or more between like bands, 23 have the right sign, and their median error is 30%. That passed our marks, which were a median of 2.5%, nine in ten within 6%, four signs in five, and differences to 50%."], "members": [{"member": "AsH₃(g) → AsH₂* + H*", "note": "Here it's the mean As–H stretch of AsH₂ on Si. Its own record lists a doubt.", "r²SCAN+rVV10": 2135.0, "rev-vdW-DF2": 2038.0, "PBEsol": 2047.0}, {"member": "BH₃(g) → BH₂* + H*", "note": "Here it's the mean B–H stretch of BH₂ on Ge. Its own record lists a doubt.", "r²SCAN+rVV10": 2632.0}, {"member": "Ge₂H₆(g) → Ge₂H₅* + H*", "note": "Here it mixes the Ge–H stretch of GeH₂ on Ge (51%) and the Ge–H stretch of GeH₂ on two Ge (49%). Its own record lists a doubt.", "r²SCAN+rVV10": 2145.0, "rev-vdW-DF2": 2059.0, "PBEsol": 2083.0}, {"member": "SiH₃CH₃(g) → SiH₂CH₃* + H*", "note": "Here it's the mean Si–H stretch of SiH₂ on C and Ge.", "r²SCAN+rVV10": 2207.0, "rev-vdW-DF2": 2137.0, "PBEsol": 2143.0}, {"member": "SiH₃Cl(g) → SiH₂Cl* + H*", "note": "Here it's the mean Si–H stretch of SiH₂ on Cl and Ge. Its own record lists a doubt.", "r²SCAN+rVV10": 2220.0, "rev-vdW-DF2": 2144.0, "PBEsol": 2150.0}, {"member": "Si₂H₆(g) → Si₂H₅* + H*", "note": "Here it's the mean Si–H stretch of SiH₂ on Ge and Si.", "r²SCAN+rVV10": 2200.0, "rev-vdW-DF2": 2128.0}, {"member": "SnH₄(g) → SnH₃* + H*", "note": "Here it's the mean Sn–H stretch of SnH₂ on Ge.", "r²SCAN+rVV10": 1884.0, "rev-vdW-DF2": 1796.0, "PBEsol": 1831.0}], "agreement": {"margin": 10.0, "all methods": {"on_each_member's_sign": {"agree": 6, "disagree": 0}, "on_each_pair's_order": {"agree": 12, "disagree": 0, "too_close_to_tell": 3}}, "rev-vdW-DF2 against r²SCAN+rVV10": {"on_each_member's_sign": {"agree": 6, "disagree": 0}, "on_each_pair's_order": {"agree": 12, "disagree": 0, "too_close_to_tell": 3}, "mean_difference": -81.5, "mean_absolute_difference_as_percent_of_the_mean_size": 3.8, "mean_absolute_difference_in_changes_between_members_as_percent_of_their_mean_size": 9.9}, "PBEsol against r²SCAN+rVV10": {"on_each_member's_sign": {"agree": 5, "disagree": 0}, "on_each_pair's_order": {"agree": 8, "disagree": 0, "too_close_to_tell": 2}, "mean_difference": -67.4, "mean_absolute_difference_as_percent_of_the_mean_size": 3.2, "mean_absolute_difference_in_changes_between_members_as_percent_of_their_mean_size": 10.5}}}, {"quantity": "the harmonic wavenumber of the mean A–H stretch of AH, after the step, in cm⁻¹", "methods_and_checks": ["Plane-wave PAW DFT on slabs in VASP 6.6.1, with each method's force constants at its own minimum, for the atoms around the named group alone. In the quantity's name, M stands for an added group's central atom, A for one of the face's own atoms other than C, N, O or a chalcogen, and Hal for a halogen. A mean is over r²SCAN+rVV10's modes of that motion, by our code's assignment, whatever their phase or intensity, so neither it nor a highest mode need be where a member's band peaks. The other methods' modes are matched to those. Anharmonicity, which these values lack, lowers a stretch of H by about 4%, or more if it's hydrogen-bonded. Against 31 measured bands of groups on semiconductors, r²SCAN+rVV10's wavenumbers (with anharmonicity for stretches of H, and otherwise harmonic) are a median 0.6% off, or 12 cm⁻¹, with 12 too high. 30 are within 6%, and the worst is 7% off. Of 23 differences of 20 cm⁻¹ or more between like bands, 23 have the right sign, and their median error is 30%. That passed our marks, which were a median of 2.5%, nine in ten within 6%, four signs in five, and differences to 50%."], "members": [{"member": "AsH₃(g) → AsH₂* + H*", "note": "Here it's the mean Ge–H stretch of GeH on three Si. Its own record lists a doubt.", "r²SCAN+rVV10": 2094.0, "rev-vdW-DF2": 1997.0, "PBEsol": 2024.0}, {"member": "BH₃(g) → BH₂* + H*", "note": "Here it's the mean Si–H stretch of SiH on three Si. Its own record lists a doubt.", "r²SCAN+rVV10": 2159.0}, {"member": "GeH₄(g) → GeH₃* + H*", "note": "Here it's the mean Si–H stretch of SiH on three Si.", "r²SCAN+rVV10": 2147.0, "rev-vdW-DF2": 2064.0, "PBEsol": 2076.0}, {"member": "Ge₂H₆(g) → Ge₂H₅* + H*", "note": "Here it's the mean Si–H stretch of SiH on three Si. Its own record lists a doubt.", "r²SCAN+rVV10": 2137.0, "rev-vdW-DF2": 2055.0, "PBEsol": 2069.0}, {"member": "H₂O(g) → OH* + H*", "note": "Here it's the mean Ge–H stretch of GeH on three Si.", "r²SCAN+rVV10": 2091.0, "rev-vdW-DF2": 2000.0, "PBEsol": 2030.0}, {"member": "SiH₃CH₃(g) → SiH₂CH₃* + H*", "note": "Here it's the mean Si–H stretch of SiH on three Si.", "r²SCAN+rVV10": 2144.0, "rev-vdW-DF2": 2062.0, "PBEsol": 2077.0}, {"member": "SiH₃Cl(g) → SiH₂Cl* + H*", "note": "Here it's the mean Si–H stretch of SiH on three Si. Its own record lists a doubt.", "r²SCAN+rVV10": 2152.0, "rev-vdW-DF2": 2071.0, "PBEsol": 2085.0}, {"member": "SiH₄(g) → SiH₃* + H*", "note": "Here it's the mean Si–H stretch of SiH on three Si.", "r²SCAN+rVV10": 2148.0, "rev-vdW-DF2": 2065.0, "PBEsol": 2078.0}, {"member": "Si₂H₆(g) → Si₂H₅* + H*", "note": "Here it's the mean Si–H stretch of SiH on three Si.", "r²SCAN+rVV10": 2147.0, "rev-vdW-DF2": 2063.0}, {"member": "SnH₄(g) → SnH₃* + H*", "note": "Here it's the mean Si–H stretch of SiH on three Si.", "r²SCAN+rVV10": 2166.0, "rev-vdW-DF2": 2088.0, "PBEsol": 2103.0}], "agreement": {"margin": 10.0, "all methods": {"on_each_member's_sign": {"agree": 9, "disagree": 0}, "on_each_pair's_order": {"agree": 21, "disagree": 0, "too_close_to_tell": 15}}, "rev-vdW-DF2 against r²SCAN+rVV10": {"on_each_member's_sign": {"agree": 9, "disagree": 0}, "on_each_pair's_order": {"agree": 21, "disagree": 0, "too_close_to_tell": 15}, "mean_difference": -84.6, "mean_absolute_difference_as_percent_of_the_mean_size": 4.0, "mean_absolute_difference_in_changes_between_members_as_percent_of_their_mean_size": 22.2}, "PBEsol against r²SCAN+rVV10": {"on_each_member's_sign": {"agree": 8, "disagree": 0}, "on_each_pair's_order": {"agree": 18, "disagree": 0, "too_close_to_tell": 10}, "mean_difference": -67.1, "mean_absolute_difference_as_percent_of_the_mean_size": 3.1, "mean_absolute_difference_in_changes_between_members_as_percent_of_their_mean_size": 13.5}}}, {"quantity": "the harmonic wavenumber of the mean scissor of MH₂, after the step, in cm⁻¹", "methods_and_checks": ["Plane-wave PAW DFT on slabs in VASP 6.6.1, with each method's force constants at its own minimum, for the atoms around the named group alone. In the quantity's name, M stands for an added group's central atom, A for one of the face's own atoms other than C, N, O or a chalcogen, and Hal for a halogen. A mean is over r²SCAN+rVV10's modes of that motion, by our code's assignment, whatever their phase or intensity, so neither it nor a highest mode need be where a member's band peaks. The other methods' modes are matched to those. Anharmonicity, which these values lack, lowers a stretch of H by about 4%, or more if it's hydrogen-bonded. Against 31 measured bands of groups on semiconductors, r²SCAN+rVV10's wavenumbers (with anharmonicity for stretches of H, and otherwise harmonic) are a median 0.6% off, or 12 cm⁻¹, with 12 too high. 30 are within 6%, and the worst is 7% off. Of 23 differences of 20 cm⁻¹ or more between like bands, 23 have the right sign, and their median error is 30%. That passed our marks, which were a median of 2.5%, nine in ten within 6%, four signs in five, and differences to 50%."], "members": [{"member": "AsH₃(g) → AsH₂* + H*", "note": "Here it's the mean scissor of AsH₂ on Si. Its own record lists a doubt.", "r²SCAN+rVV10": 968.0, "rev-vdW-DF2": 937.0, "PBEsol": 923.0}, {"member": "BH₃(g) → BH₂* + H*", "note": "Here it's the mean scissor of BH₂ on Ge. Its own record lists a doubt.", "r²SCAN+rVV10": 1112.0}, {"member": "Ge₂H₆(g) → Ge₂H₅* + H*", "note": "Here it mixes the scissor of GeH₂ on two Ge (50%) and the scissor of GeH₂ on Ge (50%). Its own record lists a doubt.", "r²SCAN+rVV10": 835.0, "rev-vdW-DF2": 806.0, "PBEsol": 799.0}, {"member": "SiH₃CH₃(g) → SiH₂CH₃* + H*", "note": "Here it's the mean scissor of SiH₂ on C and Ge.", "r²SCAN+rVV10": 936.0, "rev-vdW-DF2": 904.0, "PBEsol": 887.0}, {"member": "SiH₃Cl(g) → SiH₂Cl* + H*", "note": "Here it's the mean scissor of SiH₂ on Cl and Ge. Its own record lists a doubt.", "r²SCAN+rVV10": 930.0, "rev-vdW-DF2": 897.0, "PBEsol": 880.0}, {"member": "Si₂H₆(g) → Si₂H₅* + H*", "note": "Here it's the mean scissor of SiH₂ on Ge and Si.", "r²SCAN+rVV10": 912.0, "rev-vdW-DF2": 881.0}, {"member": "SnH₄(g) → SnH₃* + H*", "note": "Here it's the mean scissor of SnH₂ on Ge.", "r²SCAN+rVV10": 674.0, "rev-vdW-DF2": 652.0, "PBEsol": 647.0}], "agreement": {"margin": 10.0, "all methods": {"on_each_member's_sign": {"agree": 6, "disagree": 0}, "on_each_pair's_order": {"agree": 14, "disagree": 0, "too_close_to_tell": 1}}, "rev-vdW-DF2 against r²SCAN+rVV10": {"on_each_member's_sign": {"agree": 6, "disagree": 0}, "on_each_pair's_order": {"agree": 14, "disagree": 0, "too_close_to_tell": 1}, "mean_difference": -29.7, "mean_absolute_difference_as_percent_of_the_mean_size": 3.4, "mean_absolute_difference_in_changes_between_members_as_percent_of_their_mean_size": 3.6}, "PBEsol against r²SCAN+rVV10": {"on_each_member's_sign": {"agree": 5, "disagree": 0}, "on_each_pair's_order": {"agree": 9, "disagree": 0, "too_close_to_tell": 1}, "mean_difference": -41.4, "mean_absolute_difference_as_percent_of_the_mean_size": 4.8, "mean_absolute_difference_in_changes_between_members_as_percent_of_their_mean_size": 8.6}}}, {"quantity": "the harmonic wavenumber of the mean M–H stretch of MH₃, after the step, in cm⁻¹", "methods_and_checks": ["Plane-wave PAW DFT on slabs in VASP 6.6.1, with each method's force constants at its own minimum, for the atoms around the named group alone. In the quantity's name, M stands for an added group's central atom, A for one of the face's own atoms other than C, N, O or a chalcogen, and Hal for a halogen. A mean is over r²SCAN+rVV10's modes of that motion, by our code's assignment, whatever their phase or intensity, so neither it nor a highest mode need be where a member's band peaks. The other methods' modes are matched to those. Anharmonicity, which these values lack, lowers a stretch of H by about 4%, or more if it's hydrogen-bonded. Against 31 measured bands of groups on semiconductors, r²SCAN+rVV10's wavenumbers (with anharmonicity for stretches of H, and otherwise harmonic) are a median 0.6% off, or 12 cm⁻¹, with 12 too high. 30 are within 6%, and the worst is 7% off. Of 23 differences of 20 cm⁻¹ or more between like bands, 23 have the right sign, and their median error is 30%. That passed our marks, which were a median of 2.5%, nine in ten within 6%, four signs in five, and differences to 50%."], "members": [{"member": "GeH₄(g) → GeH₃* + H*", "note": "Here it's the mean Ge–H stretch of GeH₃ on Ge.", "r²SCAN+rVV10": 2152.0, "rev-vdW-DF2": 2064.0, "PBEsol": 2089.0}, {"member": "SiH₄(g) → SiH₃* + H*", "note": "Here it's the mean Si–H stretch of SiH₃ on Ge.", "r²SCAN+rVV10": 2221.0, "rev-vdW-DF2": 2148.0, "PBEsol": 2154.0}, {"member": "Si₂H₆(g) → Si₂H₅* + H*", "note": "Here it's the mean Si–H stretch of SiH₃ on Si.", "r²SCAN+rVV10": 2193.0, "rev-vdW-DF2": 2121.0}], "agreement": {"margin": 10.0, "all methods": {"on_each_member's_sign": {"agree": 3, "disagree": 0}, "on_each_pair's_order": {"agree": 3, "disagree": 0}}, "rev-vdW-DF2 against r²SCAN+rVV10": {"on_each_member's_sign": {"agree": 3, "disagree": 0}, "on_each_pair's_order": {"agree": 3, "disagree": 0}, "mean_difference": -77.7, "mean_absolute_difference_as_percent_of_the_mean_size": 3.5, "mean_absolute_difference_in_changes_between_members_as_percent_of_their_mean_size": 23.2}, "PBEsol against r²SCAN+rVV10": {"on_each_member's_sign": {"agree": 2, "disagree": 0}, "on_each_pair's_order": {"agree": 1, "disagree": 0}, "mean_difference": -65.0, "mean_absolute_difference_as_percent_of_the_mean_size": 3.0, "mean_absolute_difference_in_changes_between_members_as_percent_of_their_mean_size": 5.8}}}, {"quantity": "the harmonic wavenumber of the mean umbrella of MH₃, after the step, in cm⁻¹", "methods_and_checks": ["Plane-wave PAW DFT on slabs in VASP 6.6.1, with each method's force constants at its own minimum, for the atoms around the named group alone. In the quantity's name, M stands for an added group's central atom, A for one of the face's own atoms other than C, N, O or a chalcogen, and Hal for a halogen. A mean is over r²SCAN+rVV10's modes of that motion, by our code's assignment, whatever their phase or intensity, so neither it nor a highest mode need be where a member's band peaks. The other methods' modes are matched to those. Anharmonicity, which these values lack, lowers a stretch of H by about 4%, or more if it's hydrogen-bonded. Against 31 measured bands of groups on semiconductors, r²SCAN+rVV10's wavenumbers (with anharmonicity for stretches of H, and otherwise harmonic) are a median 0.6% off, or 12 cm⁻¹, with 12 too high. 30 are within 6%, and the worst is 7% off. Of 23 differences of 20 cm⁻¹ or more between like bands, 23 have the right sign, and their median error is 30%. That passed our marks, which were a median of 2.5%, nine in ten within 6%, four signs in five, and differences to 50%."], "members": [{"member": "GeH₄(g) → GeH₃* + H*", "note": "Here it's the mean umbrella of GeH₃ on Ge.", "r²SCAN+rVV10": 763.0, "rev-vdW-DF2": 736.0, "PBEsol": 727.0}, {"member": "SiH₄(g) → SiH₃* + H*", "note": "Here it's the mean umbrella of SiH₃ on Ge.", "r²SCAN+rVV10": 850.0, "rev-vdW-DF2": 821.0, "PBEsol": 798.0}, {"member": "Si₂H₆(g) → Si₂H₅* + H*", "note": "Here it's the mean umbrella of SiH₃ on Si.", "r²SCAN+rVV10": 852.0, "rev-vdW-DF2": 825.0}], "agreement": {"margin": 10.0, "all methods": {"on_each_member's_sign": {"agree": 3, "disagree": 0}, "on_each_pair's_order": {"agree": 2, "disagree": 0, "too_close_to_tell": 1}}, "rev-vdW-DF2 against r²SCAN+rVV10": {"on_each_member's_sign": {"agree": 3, "disagree": 0}, "on_each_pair's_order": {"agree": 2, "disagree": 0, "too_close_to_tell": 1}, "mean_difference": -27.7, "mean_absolute_difference_as_percent_of_the_mean_size": 3.4, "mean_absolute_difference_in_changes_between_members_as_percent_of_their_mean_size": 2.2}, "PBEsol against r²SCAN+rVV10": {"on_each_member's_sign": {"agree": 2, "disagree": 0}, "on_each_pair's_order": {"agree": 1, "disagree": 0}, "mean_difference": -44.0, "mean_absolute_difference_as_percent_of_the_mean_size": 5.5, "mean_absolute_difference_in_changes_between_members_as_percent_of_their_mean_size": 18.4}}}, {"quantity": "the harmonic wavenumber of the highest heavy-atom stretch of MH₃, after the step, in cm⁻¹", "methods_and_checks": ["Plane-wave PAW DFT on slabs in VASP 6.6.1, with each method's force constants at its own minimum, for the atoms around the named group alone. In the quantity's name, M stands for an added group's central atom, A for one of the face's own atoms other than C, N, O or a chalcogen, and Hal for a halogen. A mean is over r²SCAN+rVV10's modes of that motion, by our code's assignment, whatever their phase or intensity, so neither it nor a highest mode need be where a member's band peaks. The other methods' modes are matched to those. Anharmonicity, which these values lack, lowers a stretch of H by about 4%, or more if it's hydrogen-bonded. Against 31 measured bands of groups on semiconductors, r²SCAN+rVV10's wavenumbers (with anharmonicity for stretches of H, and otherwise harmonic) are a median 0.6% off, or 12 cm⁻¹, with 12 too high. 30 are within 6%, and the worst is 7% off. Of 23 differences of 20 cm⁻¹ or more between like bands, 23 have the right sign, and their median error is 30%. That passed our marks, which were a median of 2.5%, nine in ten within 6%, four signs in five, and differences to 50%."], "members": [{"member": "SiH₄(g) → SiH₃* + H*", "note": "Here it's the highest heavy-atom stretch of SiH₃ on Ge.", "r²SCAN+rVV10": 352.0, "rev-vdW-DF2": 337.0, "PBEsol": 342.0}, {"member": "Si₂H₆(g) → Si₂H₅* + H*", "note": "Here it's the highest heavy-atom stretch of SiH₃ on Si.", "r²SCAN+rVV10": 435.0, "rev-vdW-DF2": 420.0}], "agreement": {"margin": 10.0, "all methods": {"on_each_member's_sign": {"agree": 2, "disagree": 0}, "on_each_pair's_order": {"agree": 1, "disagree": 0}}, "rev-vdW-DF2 against r²SCAN+rVV10": {"on_each_member's_sign": {"agree": 2, "disagree": 0}, "on_each_pair's_order": {"agree": 1, "disagree": 0}, "mean_difference": -15.0, "mean_absolute_difference_as_percent_of_the_mean_size": 3.8, "mean_absolute_difference_in_changes_between_members_as_percent_of_their_mean_size": 0.0}}}]}